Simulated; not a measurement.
{"formula": "Ba2ZrWO6", "space_group": "I4/mmm", "property": "band gap", "method": {"name": "HSE06, without phonons or spin–orbit coupling", "program": "dft", "known_error": "In our one test on a magnet of a 4d or 5d metal HSE06's gap was about 2 eV wider than the measured one, and in 44 magnetic insulators of 3d metals it missed by 0.7 eV on average."}, "notes": ["Those differ slightly, which adds to the error of any difference between the runs, and can by itself fail a check.", "Whether the gap is direct is judged in the zone of the magnetic cell, which is twice as large as the crystal's primitive cell and folds its bands.", "Spin–orbit coupling, which is left out, may change this gap.", "An atomic sphere holds only a third to three quarters of a 4d or 5d ion's spin.", "The remaining notes are on the crystal's structure and ground state.", "The gap in r²SCAN+U may be too narrow, but a U on Mo or W can also open a gap in a crystal that is really a metal.", "The magnetic orders were compared without spin–orbit coupling, which is strong on W, and can change which is lowest.", "r²SCAN+U can choose the wrong magnetic order, or give one to a crystal that really has none."], "caution": "Some of these results are doubtful; see the notes after them.", "values": {"band_gap_eV": 0.32, "gap_type": "indirect", "least_direct_gap_eV": 0.49, "band_gap_with_spin_orbit_eV": null, "sizes_of_the_largest_moments_within_atomic_spheres_μB": {"W": 0.83}}, "structure": {"cell": {"a": 5.829, "c": 8.402}, "sites": [["Ba", "4d", 0, 0.5, 0.25], ["Zr", "2a", 0, 0, 0], ["W", "2b", 0, 0, 0.5], ["O", "4e", 0, 0, 0.249], ["O", "8h", 0.2551, 0.2551, 0]], "relaxed_in": "r²SCAN+U (U = 3 eV on W)", "starting_structure": "a calculated one from the Alexandria database"}, "ground_state": {"method": "r²SCAN+U", "program": "dft", "energy_above_hull_meV_per_atom": 32, "band_gap_eV": 0.68, "band_gap_with_spin_orbit_eV": 0.61, "magnetic_order": "antiferromagnetic"}, "notes_on_the_results": {"notes": ["HSE06 can hold up moments and open a false gap in a compound of a 4d or 5d metal that is really a metal, as many ruthenates and molybdates are.", "HSE06 with spin–orbit coupling isn't set up here for magnets. The change that the coupling makes in r²SCAN+U would leave a gap of 0.25 eV, but what it does to this partly filled shell there needn't hold in HSE06.", "The remaining notes are on the crystal's structure and ground state.", "The lowest calculated mixture of competing phases rests on the fitted energy of W, with which that metal's compounds are usually off by 0.1 eV for each of its atoms, and seldom by over 0.3. Alloys and other metal-rich compounds of W are left out in r²SCAN+U, and one of them might lower the mixture."]}, "run_times": {"this_property": ["HSE06 single point with band energies (20 atoms, 24 k-points, bands at 5 k-points, spin-polarised): 1.7 min on 16 vCPUs (AMD EPYC).", "PBEsol+U single point, 2 runs (20 atoms, 8 k-points, spin-polarised): 8 to 9 s each on 4 vCPUs (AMD EPYC).", "PBEsol+U search for the lowest filling of the orbitals (20 atoms, 8 k-points, spin-polarised, light settings): 42 s on 4 vCPUs (AMD EPYC).", "HSE06 single point with band energies (20 atoms, 24 k-points, bands at 5 k-points, spin-polarised): 5.0 min on 16 vCPUs (AMD EPYC).", "Together these used 1.8 vCPU-hours."]}}